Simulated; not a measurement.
{"formula": "VAgAu6", "space_group": "P4/mmm", "property": "Mössbauer parameters", "of": {"nucleus": "197Au"}, "method": {"name": "r²SCAN", "program": "dft", "known_error": "Those of linear gold(I) were 11 to 38% too small, and those of square-planar gold(III) up to 1.9 mm/s off, most of all where the measured one is near zero. These runs use the DFT code's usual PAW data, as the ground state did."}, "notes": ["The hyperfine field rests on the calculated magnetic order, leaves out its orbital and dipolar parts, which can be as large, and isn't given as a value. It has hardly been tested at this nucleus, and may be several times off.", "Spin–orbit coupling is left out, which can move the gradients at and beside Au. In our tests it moved some heavy elements' by next to nothing, and Bi's in Bi₂Se₃ by over half.", "The gradients are those of the magnetic state, whose order, uneven filling of the orbitals or slight distortion can give a site a gradient or an asymmetry that the structure's symmetry forbids.", "The remaining notes are on the crystal's structure and ground state.", "r²SCAN can give a metal moments that are too large, or that the real one lacks, and can choose the wrong order."], "values": {"sites": {"Au1": {"isomer_shift_mm_per_s": null, "quadrupole_splitting_mm_per_s": -0.31, "Vzz_1e21_V_per_m2": -2.89, "asymmetry": 0, "Vzz_axis": "along c", "contact_hyperfine_field_T": null}, "Au2": {"isomer_shift_mm_per_s": null, "quadrupole_splitting_mm_per_s": -0.21, "Vzz_1e21_V_per_m2": -2.0, "asymmetry": 0, "Vzz_axis": "along c", "contact_hyperfine_field_T": null}, "Au3": {"isomer_shift_mm_per_s": null, "quadrupole_splitting_mm_per_s": -0.53, "Vzz_1e21_V_per_m2": -4.71, "asymmetry": 0.64, "Vzz_axis": "at right angles to c", "contact_hyperfine_field_T": null}}}, "structure": {"cell": {"a": 4.099, "c": 8.218}, "sites": [["V", "1a", 0, 0, 0], ["Ag", "1b", 0, 0, 0.5], ["Au", "1c", 0.5, 0.5, 0], ["Au", "1d", 0.5, 0.5, 0.5], ["Au", "4i", 0, 0.5, 0.2446]], "relaxed_in": "r²SCAN", "starting_structure": "a calculated one from the Alexandria database"}, "ground_state": {"method": "r²SCAN", "program": "dft", "energy_above_hull_meV_per_atom": 54, "magnetic_order": "antiferromagnetic"}, "notes_on_the_results": {"notes": ["The parameters are for atoms at rest. Velocities are for the γ ray of 77.3 keV. The splitting has the sign of eQVzz, for the ground level's tabulated quadrupole moment Q of +547 mb (Stone, IAEA, INDC(NDS)-0833, 2021). A site's number counts its element's sites in the structure's order.", "At Au1 the isomer shift comes out as +1.15 mm/s.", "At Au1 the calculation gives a contact hyperfine field of zero.", "At Au2 the isomer shift comes out as +0.16 mm/s.", "At Au2 the calculation gives a contact hyperfine field of zero.", "At Au3 the isomer shift comes out as +0.85 mm/s.", "At Au3 the calculation gives a contact hyperfine field of zero.", "By Löwdin's projections in the DFT code, Au1's d orbitals hold 9.71 electrons, and dxy + dx²−y² − (dxz + dyz)/2 − dz² is −0.01, with z along the axis of Vzz; Au2's d orbitals hold 9.79 electrons, and dxy + dx²−y² − (dxz + dyz)/2 − dz² is +0.01, with z along the axis of Vzz; Au3's d orbitals hold 9.74 electrons, and dxy + dx²−y² − (dxz + dyz)/2 − dz² is −0.01, with z along the axis of Vzz. These counts move charge from anions to cations, so they compare only between sites with like neighbours, and to about 0.03 electron. A positive imbalance makes Vzz more positive, but uneven p orbitals, which aren't counted, often outweigh it.", "The isomer shift is against a source in Pt, from the density at the nucleus by a straight line that is fitted to the measured shifts of 12 sites. It misses those by nearly a fifth of their range, so the shift isn't given as a value."]}, "run_times": {"this_property": ["r²SCAN single point with electric field gradients (16 atoms, 800 k-points, spin-polarised): 3.0 min on 16 vCPUs (Intel Xeon).", "r²SCAN single point with electric field gradients on a coarser k-mesh as a check (16 atoms, 392 k-points, spin-polarised): 6.1 min on 4 vCPUs (Intel Xeon).", "r²SCAN single point (16 atoms, 392 k-points, spin-polarised): 6.1 min on 16 vCPUs (AMD EPYC).", "Together these used 2.8 vCPU-hours."]}}